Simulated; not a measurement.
{"formula": "Li2CrVS4", "space_group": "C2/m", "property": "band gap", "method": {"name": "HSE06, without phonons or spin–orbit coupling", "program": "dft", "known_error": "In our tests on 44 magnetic insulators of 3d metals, HSE06 missed the measured gap, mostly an edge of absorption, by 0.7 eV on average, and was usually too wide."}, "notes": ["Whether the gap is direct is judged in the zone of the magnetic cell, which is 4 times as large as the crystal's primitive cell and folds its bands.", "HSE06 can open a false gap in a magnetic chalcogenide, pnictide or intermetallic compound of V, Cr, Fe, Co or Ni that is really a metal, or make a real gap far too wide: in one of our tests three times the measured one.", "The remaining notes are on the crystal's structure and ground state.", "r²SCAN can choose the wrong magnetic order, or give one to a crystal that really has none."], "caution": "The crystal's structure or ground state is in some doubt; see the notes after the results.", "values": {"band_gap_eV": 1.67, "gap_type": "direct", "least_direct_gap_eV": 1.67}, "structure": {"cell": {"a": 13.546, "b": 3.449, "c": 6.04, "beta": 116.56}, "sites": [["Li", "4i", 0.25, 0, 0.2507], ["Cr", "2a", 0, 0, 0], ["V", "2d", 0, 0.5, 0.5], ["S", "4i", 0.1135, 0, 0.7827], ["S", "4i", 0.3863, 0, 0.7224]], "relaxed_in": "r²SCAN", "starting_structure": "a calculated one from the Materials Project"}, "ground_state": {"method": "r²SCAN", "program": "dft", "energy_above_hull_meV_per_atom": 3, "band_gap_eV": 0.36, "magnetic_order": "antiferromagnetic"}, "notes_on_the_results": {"notes": ["The remaining notes are on the crystal's structure and ground state.", "In its magnetic order, a distortion shifts atoms by up to 0.06 Å, which is averaged out in the structure that is given."]}, "run_times": {"this_property": ["HSE06 single point with band energies (32 atoms, 18 k-points, bands at 11 k-points, spin-polarised): 49 s on 32 vCPUs (AMD EPYC)."]}}